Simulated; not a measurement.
{"material": "amorphous Ti₃₈Ge₃₃Ta₂₉ oxide", "nominal_atomic_percent": {"Ge": 10.49, "O": 68.2, "Ta": 9.22, "Ti": 12.08}, "how_its_cells_were_made": "The learned potential PET-MAD-S 1.6 cooled 6 melts of about 100 atoms (starting temperature 3600 to 4400 K) at 79 to 97 K/ps, with its pressure corrected to DFT's, to 45% of their starting temperature, and then to 300 K in a few ps. VASP, in r²SCAN+rVV10 without spin, then relaxed each glass's atoms and volume at 0 K. Springs kept the hot anions from pairing. So fast a quench leaves more disorder than a real glass has, and the composition may really crystallise or unmix.", "cell": "Number 6 of 6. One cell's values scatter about the glass's.", "atoms_in_the_cell": {"Ge": 11, "O": 71, "Ta": 10, "Ti": 12}, "structure": {"method": "A learned potential's quench, last relaxed in r²SCAN+rVV10 by our DFT code.", "cubic_cell_side_angstrom": 11.362, "positions_angstrom": {"Ge": [[10.41, 5.94, 3.43], [4.83, 10.95, 2.67], [6.08, 1.23, 0.78], [0.73, 10.68, 4.37], [1.27, 5.75, 10.16], [3.72, 6.54, 0.76], [2.67, 6.0, 7.03], [5.45, 10.44, 5.77], [4.04, 2.96, 9.67], [8.92, 5.17, 8.61], [9.79, 2.86, 4.73]], "O": [[6.7, 9.37, 6.41], [2.52, 7.64, 6.49], [2.52, 5.47, 11.35], [6.61, 0.22, 2.41], [4.87, 5.21, 1.12], [9.56, 8.99, 2.12], [2.99, 7.98, 11.11], [9.87, 4.15, 7.65], [6.28, 4.59, 3.79], [7.34, 0.91, 10.97], [9.67, 6.74, 8.55], [0.4, 11.05, 2.6], [3.46, 2.53, 5.56], [10.95, 2.29, 5.96], [5.38, 9.59, 10.04], [6.5, 6.45, 10.41], [10.44, 10.49, 4.87], [7.17, 6.42, 1.96], [10.9, 9.56, 10.85], [4.07, 10.22, 6.84], [5.08, 7.82, 0.75], [4.98, 9.99, 4.15], [7.95, 2.3, 8.49], [9.28, 7.15, 4.1], [0.39, 7.27, 10.25], [4.83, 11.31, 0.84], [10.83, 9.21, 8.39], [8.48, 2.52, 5.84], [2.11, 9.07, 8.79], [9.97, 4.56, 4.38], [5.87, 2.67, 1.73], [0.13, 4.46, 10.48], [8.72, 4.72, 10.26], [6.51, 11.24, 8.36], [1.73, 0.68, 4.76], [3.65, 9.66, 2.06], [8.12, 4.07, 1.34], [9.52, 0.24, 7.43], [8.88, 7.49, 11.22], [5.91, 3.73, 6.16], [10.4, 2.83, 0.57], [6.83, 6.81, 5.48], [0.72, 6.4, 3.67], [1.04, 2.26, 2.76], [4.83, 2.14, 8.26], [10.97, 2.02, 8.96], [1.04, 8.78, 1.33], [2.6, 10.39, 10.92], [7.18, 9.4, 1.01], [0.61, 1.05, 0.19], [5.23, 2.09, 10.64], [5.84, 0.78, 5.71], [2.36, 2.71, 9.9], [5.52, 7.75, 8.26], [1.72, 9.23, 4.17], [0.98, 10.27, 6.49], [8.13, 9.0, 9.17], [4.44, 5.67, 7.1], [9.53, 0.02, 1.42], [9.24, 8.67, 6.42], [4.61, 4.6, 9.55], [10.29, 5.68, 1.71], [2.02, 5.06, 5.73], [4.12, 6.13, 4.53], [7.27, 5.36, 7.95], [9.74, 1.98, 3.23], [1.99, 5.59, 8.56], [2.78, 3.98, 3.33], [7.72, 9.56, 3.86], [3.91, 1.08, 3.05], [2.96, 6.86, 2.37]], "Ta": [[8.08, 8.21, 5.07], [7.07, 7.54, 0.55], [5.59, 5.43, 5.36], [9.84, 8.2, 9.71], [10.41, 10.14, 6.82], [10.98, 1.45, 1.83], [9.65, 2.24, 7.44], [6.38, 4.47, 1.95], [5.72, 5.98, 8.78], [2.63, 2.09, 3.88]], "Ti": [[4.19, 9.57, 0.01], [1.5, 9.02, 10.53], [2.48, 9.34, 7.1], [6.64, 1.38, 9.29], [5.01, 2.22, 6.41], [9.65, 4.5, 0.45], [10.81, 9.86, 1.33], [2.38, 5.56, 3.99], [2.28, 8.57, 2.59], [8.13, 10.33, 2.21], [6.49, 9.4, 8.54], [0.53, 2.5, 10.38]]}}, "density": {"method": "The volume that VASP's r²SCAN+rVV10 gave after the learned potential's quench.", "known_error": "It was 4% from the measured density (root mean square) in 45 oxide glasses and dense films.", "g_per_cm3": 4.89}, "thermal_conductivity": {"method": "Calculated by the harmonic theory of Allen and Feldman, in r²SCAN+rVV10 without spin, by our plane-wave PAW DFT code. That relaxed the cell's atoms again at its volume, to 0.003 eV/Å, and found its force constants by perturbation theory, at 500 eV and Γ. They were interpolated to 4×4×4 wavevectors, with the long-ranged forces of the Born charges. A mode's diffusivity sums its couplings to the others by the heat flux, and we gave that sum's delta function a Gaussian's standard deviation of 1.1 meV, which is four spacings of the lower half of the modes. The modes have Bose–Einstein statistics, and the structure is frozen at every temperature. Anharmonicity, the long free paths of sound waves, any electrons' heat and a film's interfaces are left out.", "known_error": "It usually reads low, and it failed its check on films. For about 55 bulk oxide glasses at room temperature, it gave a median 0.8 of the measured value, and 0.65 to 1.1 for eight in ten. About a quarter of those were measured as diffusivities, which we multiplied by our own heat capacities. For 19 oxide and nitride films the median was 0.8 too, but that range was 0.5 to 1.6, and it predicted the changes between one laboratory's films no better than assuming none. In–Zn and In–Ga–Zn oxides read 0.45 to 0.75, and no oxide of Hf or Zr could be checked. Other temperatures are nearly unchecked, and the cold values can be much lower still, as Si₃N₄'s was at 100 K.", "at_300_k_w_per_m_k": 0.741, "along_x_y_and_z_at_300_k_w_per_m_k": [0.752, 0.669, 0.804], "by_temperature_w_per_m_k": {"100 K": 0.404, "150 K": 0.537, "200 K": 0.628, "250 K": 0.693, "300 K": 0.741, "400 K": 0.806, "500 K": 0.845, "600 K": 0.869}}, "dielectric_response": {"method": "Perturbation theory in r²SCAN+rVV10 by our DFT code, on a shifted 2×2×2 mesh, with the ions' part from the harmonic modes at Γ. One soft mode can dominate that part in a cell.", "known_error": "These weren't themselves checked against measurements. In 356 oxide cells both constants were a median 2% above those of a method in VASP, whose static constant erred by about 25% against measured oxides. That one was 1.6 to 1.8 times too high for five of nine films with much La or Zr, and only 0.4 to 0.6 of the four highest measured constants, those of Nb₂O₅, SrTa₂O₆, LaLuO₃ and a bismuth borate.", "electronic_dielectric_constant": 3.86, "static_dielectric_constant": 14.5, "mean_born_charges_e": {"Ge": 3.98, "O": -2.27, "Ta": 6.14, "Ti": 4.66}}, "run_times": ["r²SCAN+rVV10 relaxation, perturbation theory with a field and Allen–Feldman sums in our DFT code (104 atoms): 695 s on 16 vCPUs (AMD EPYC)."]}